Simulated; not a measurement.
{"formula": "HoNiSi2", "space_group": "Cmcm", "property": "electron–phonon coupling and superconductivity", "method": {"name": "Harmonic phonons and their coupling to the electrons by linear response in r²SCAN, without spin–orbit coupling, and then the isotropic Eliashberg equations, with an assumed μ* of 0.13, the conventional value (arXiv:cond-mat/9604124), which we take at the phonons' root mean square energy", "program": "our DFT code", "known_error": "In our tests on 39 superconductors it gave 0.3 to 5.5 times the measured transition temperature, and typically 1.3 times, on 20 its λ was typically 1.5 times the value inferred from experiment, and a few metals that hardly superconduct, or don't, got transitions of up to 12 K, but no crystal in those tests has 4f moments."}, "notes": ["The mesh of phonons stands for a supercell 12 Å wide. The electrons' smearing of 0.4 eV, with which the phonons were calculated, can hide a weak charge-density wave. For the sums over the Fermi surface, the phonons and their coupling were interpolated onto a much denser mesh.", "The 4f moments of Ho, which would break the pairs and could remove any transition, are left out.", "In our test, V and two compounds of Ni got three to five times their measured transitions, and other crystals that are rich in V, Cr or Ni may too.", "A transition temperature of zero means that none was found down to 0.1 K.", "Our own script gets the gap at 0 K, which is Δ and not 2Δ, from the isotropic transition by Mitrović's fit, the coherence length from that gap, and the penetration depth from λ and the plasma energy, as means over directions for a crystal without defects.", "The remaining notes are on the crystal's structure and ground state.", "Ho is calculated as trivalent, with its 4f electrons held in the core, so their moment and levels are left out. Its PAW file is pslibrary's, regenerated with an added f projector that was set by agreement with VASP."], "caution": "Some of these results are doubtful; see the notes after them.", "values": {"electron_phonon_coupling_lambda": 0.39, "lambda_by_the_element_that_moves": {"Ho": 0.12, "Ni": 0.1, "Si": 0.17}, "three_lowest_branches_share_of_lambda_percent": 20, "most_strongly_coupled_share_of_the_zone_that_gives_half_of_lambda_percent": 40, "superconducting_temperature_without_4f_moments_K": 0.3, "superconducting_temperature_at_other_mu_star_without_4f_moments_K": {"0.10": 0.74, "0.16": 0}, "superconducting_temperature_anisotropic_without_4f_moments_K": 0.36, "superconducting_temperature_by_mcmillans_formula_without_4f_moments_K": 0.35, "superconducting_temperature_by_allen_and_dynes_formula_without_4f_moments_K": 0.36, "superconducting_gap_without_4f_moments_meV": 0.045, "london_penetration_depth_without_4f_moments_nm": 48, "coherence_length_without_4f_moments_nm": 2200, "sommerfeld_coefficient_with_phonon_enhancement_mJ_per_K2_per_mol_of_formula_units": 4.4, "states_of_both_spins_at_fermi_level_per_eV_per_atom": 0.34, "plasma_energy_eV": 4.9, "root_mean_square_fermi_speed_1e6_m_per_s": 0.65, "coupling_weighted_logarithmic_mean_phonon_energy_meV": 20, "coupling_weighted_root_mean_square_phonon_energy_meV": 26, "lambda_times_mean_square_phonon_energy_meV2": 270, "phonon_energy_below_which_half_of_lambda_lies_meV": 20, "highest_phonon_energy_meV": 54}, "structure": {"cell": {"a": 3.949, "b": 16.345, "c": 3.938}, "sites": [["Ho", "4c", 0, 0.1062, 0.25], ["Ni", "4c", 0, 0.3228, 0.25], ["Si", "4c", 0, 0.4599, 0.25], ["Si", "4c", 0, 0.7497, 0.25]], "relaxed_in": "r²SCAN", "starting_structure": "a calculated one from the Materials Project"}, "ground_state": {"method": "r²SCAN", "program": "our DFT code", "energy_above_hull_meV_per_atom": 0, "magnetic_order_without_4f_moments": "none"}, "notes_on_the_results": {"notes": ["The anisotropic transition temperature is from equations that let the gap vary over the Fermi surface, and follow the density of states away from the Fermi level. At a quarter of that temperature, the middle 90% of the states at the Fermi level have gaps of 0.037 to 0.068 meV, a spread of 59% of their mean. With a transition under 1 K, that spread is unsure, and isn't among the values.", "With an eighth of the points on the mesh for the Fermi surface, λ comes out 2% lower, and the transition within 0.1 K. The full mesh's density of states is within 3% of the converged one. The phonons' own mesh wasn't refined. The phonons were calculated directly at none of the wavevectors that would double the primitive cell, so an instability there could be missed."]}, "run_times": {"this_property": ["Our DFT code, r²SCAN single point, 2 runs (8 atoms): 10 s (64 k-points) and 30 s (720 k-points) on 4 vCPUs (Intel Xeon).", "Our DFT code, r²SCAN relaxation (8 atoms, 320 k-points, 4 steps): 11 s on 16 vCPUs (Intel Xeon).", "Our DFT code, r²SCAN DFPT electron–phonon coupling with its ground state, Boltzmann resistivity and Eliashberg equations (8 atoms, 405 k-points, 15-point q-mesh, 7,680-point fine k- and q-mesh): 26 min on 60 vCPUs (Intel Xeon).", "Together these used 26 vCPU-hours."]}}